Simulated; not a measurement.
{"step": "H in the O vacancy + H on a nearby anion → the vacancy + H₂, in a cell of charge +2", "site": "a vacancy of O", "place": "2.0 Å into the amorphous Al₂O₃ from interface 1, amorphous InGa₃Zn₂O₈ under amorphous Al₂O₃", "stack": "amorphous Al₂O₃ on amorphous InGa₃Zn₂O₈", "series": ["the reactions of one O vacancy (at O122, a vacancy of O) in a stack of amorphous Al₂O₃ on amorphous InGa₃Zn₂O₈, by the reagent", "the step H in the O vacancy + H on a nearby anion → the vacancy + H₂, in a cell of charge +2, at the O vacancy of amorphous Al₂O₃ in a stack of amorphous Al₂O₃ on amorphous InGa₃Zn₂O₈, by its depth at interface 1, amorphous InGa₃Zn₂O₈ under amorphous Al₂O₃", "H in the O vacancy + H on a nearby anion → the vacancy + H₂, in a cell of charge +2, at the vacancy that O122 leaves in a stack of amorphous Al₂O₃ on amorphous InGa₃Zn₂O₈, and in stacks made from the same glass, by the channel's share of In among In and Ga"], "model": "The clean cell has 270 atoms and is 11.0 × 11.0 Å in the plane. It repeats 14 Å of amorphous InGa₃Zn₂O₈ and 11 Å of amorphous Al₂O₃, with no vacuum. The periodic stack has 14 Å of amorphous InGa₃Zn₂O₈ and 11 Å of amorphous Al₂O₃, with two abrupt interfaces and no hydrogen. Both glasses were melted and quenched together, with walls to keep their cations from mixing, on the learned potential NEP89, and then annealed on the learned potential PET-MAD, while a restraint kept the layers from polarising along the normal. This one was chosen from 8 that r²SCAN relaxed, by their energies, gaps, built-in fields and odd coordinations. It was quenched as InGaZnO₄, and Ga then replaced half of the In, evenly in depth and on the sites with fewer neighbours. r²SCAN aged it by keeping whichever of 1022 local disturbances lowered it, and relaxed its atoms and its period at a fixed area. The glass rearranged on that replacement, with atoms moving by up to 2.2 Å, so a site may have other neighbours than in the InGaZnO₄ stack. It is one model of many possible local structures.", "method": "Plane-wave PAW DFT in our DFT code, with waves that fade out about a cutoff of 510 eV and end at 561, the one k-point (¼, ¼, ¼) and 0.01 eV of Gaussian smearing. A model of springs sketched routes for this step, with its possible partners and the sides from which they meet. A learned potential followed those, and proposed 4 routes. The meta-GGA r²SCAN took a single point at each one's top, and relaxed the ends of the lowest 3, with all atoms free in a fixed lattice. It ran a climbing-image nudged elastic band of five inner images on 3 of them, and the one with about the lowest top is given, with a preference for the named bonds and for low ends. The screened hybrid HSE06 then relaxed that route's ends and band again. The values in the double range-separated hybrid HISS are single points on HSE06's structures. A charge's periodic images are removed by this study's own solution of Komsa and Pasquarello's model for layered dielectrics. A band edge is the bulk's in the same functional, lined up by the potential in its layer. Every functional's start, top and end were solved with a search for lower electronic states. This is one step at one site of one model, and another mechanism can be lower. The energies have no vibrations, tunnelling or temperature.", "known_errors": "Against 10 measured activation energies of H₂'s reaction with dangling bonds and of the H's loss, with zero-point terms, HSE06 was 0.35 eV off on average (16% of their size). That missed our marks, but beat predicting no change between like cases. The others' mean misses were: HISS 0.36 eV (17%), r²SCAN 0.39 eV (18%). At the Si and Ge of a channel, its barriers counted from H₂ in the gas were on average 0.33 eV too low (21%), and its energies to free an H atom 0.48 eV too high (18%). Some of the measured barriers count from H₂ dissolved in the oxide, which could move that first error by 0.1 eV (6%) either way. Those are all in Si, SiGe, SiC or SiO₂, and no other material's, passivant's or step's energy was checked. In 162 cases drawn at random, a wider search from another seed found a top over 0.1 eV lower in r²SCAN for 11, by up to 1.05 eV (65% of its barrier). In 124 cases, VASP's r²SCAN barrier on the same structures differed by 0.01 eV on average (0.9%).", "conventions": "The reaction energy is the end's less the start's. Each is this route's own local minimum, with the reactants or the products side by side, and their lowest form can lie well under it. Atoms keep their numbers in the clean stack, but for added ones and the site's own H, which follow those, and z runs across the layers. Each near atom is given in one periodic image, so a bond may cross the cell's edge. An IAO charge is an atom's charge in our DFT code's intrinsic atomic orbitals. This thin cell's gap is wider than the bulk's, so it can hold a carrier on atoms that it would leave in a thick layer.", "bonds_in_HSE06": {"broken": ["Al183–H271", "O199–H272"], "formed": ["Al150–O199", "H271–H272"]}, "barrier_eV": {"HSE06": 1.73, "HISS": 1.84, "r²SCAN": 1.62}, "reverse_barrier_eV": {"HSE06": 0.55, "HISS": 0.63, "r²SCAN": 0.56}, "reaction_energy_eV": {"HSE06": 1.17, "HISS": 1.21, "r²SCAN": 1.05}, "agreement_of_the_functionals": {"spread_of_the_barrier": "0.22 eV, or 13% of HSE06's barrier", "all_give_the_reaction_energy_one_sign": true}, "paths": {"HSE06": {"distance_along_it_angstrom": [0.0, 0.57, 1.08, 1.64, 2.11, 2.41, 2.74], "uncorrected_energy_eV": [0.0, 0.1, 0.65, 1.68, 1.27, 1.14, 1.1], "lengths_angstrom": {"Ga25–H271": [1.97, 2.34, 2.71, 2.96, 2.86, 2.7, 2.56], "Al150–O199": [2.7, 2.41, 2.27, 2.21, 2.12, 2.06, 2.05], "Al178–H271": [3.46, 3.3, 3.11, 2.99, 3.01, 3.09, 3.24], "Al183–H271": [1.64, 1.61, 1.62, 1.75, 1.93, 2.01, 2.06], "O199–H272": [0.99, 0.99, 0.99, 1.34, 1.84, 2.06, 2.24], "H271–H272": [2.57, 2.31, 1.67, 1.01, 0.79, 0.77, 0.76]}}, "r²SCAN": {"distance_along_it_angstrom": [0.0, 0.55, 1.11, 1.61, 1.98, 2.34, 2.73], "uncorrected_energy_eV": [0.0, 0.1, 0.73, 1.58, 1.25, 1.05, 0.99], "lengths_angstrom": {"Ga25–H271": [1.96, 2.34, 2.73, 2.94, 2.91, 2.72, 2.54], "Al150–O199": [2.67, 2.38, 2.25, 2.19, 2.13, 2.06, 2.04], "Al178–H271": [3.45, 3.29, 3.1, 2.99, 2.98, 3.08, 3.24], "Al183–H271": [1.64, 1.62, 1.63, 1.74, 1.9, 1.99, 2.07], "O199–H272": [0.99, 1.0, 1.0, 1.34, 1.75, 2.02, 2.25], "H271–H272": [2.58, 2.31, 1.61, 1.02, 0.8, 0.77, 0.76]}}}, "hydrogen's_vibrations_in_r²SCAN": {"moving_atoms_with_all_others_held": ["H271", "H272"], "harmonic_modes_per_cm": {"start": [730, 799, 889, 1217, 1730, 3078], "top": ["1190i", 497, 1156, 1284, 1617, 1786], "end": [330, 452, 533, 622, 929, 4088]}, "zero_point_energy_to_add_eV": {"barrier": {"H": -0.13, "D": -0.092}, "reverse_barrier": {"H": -0.038, "D": -0.027}, "reaction_energy": {"H": -0.092, "D": -0.065}}}, "rates": {"about": "Estimates as (kT/h) exp(−barrier/kT), with any zero-point term above, and with no entropy or tunnelling. They are for atoms that already lie as at that end, so the supply of a reactant isn't in them. A barrier under 0.15 eV has none, nor has a path with no top between its ends, or an end that is held or that lies over a dip. The isotope ratio is from the harmonic partition functions of the modes above. An error of 0.1 eV is a factor of 18 at 125 °C, and of 6 at 400 °C.", "forward at 125 °C": {"log10_per_second": {"HSE06": -7.3, "HISS": -8.7, "r²SCAN": -5.9}, "spread_in_decades": 2.8, "rate_over_that_with_D_for_every_moving_H": 3.2}, "forward at 400 °C": {"log10_per_second": {"HSE06": 1.2, "HISS": 0.3, "r²SCAN": 2.0}, "spread_in_decades": 1.7, "rate_over_that_with_D_for_every_moving_H": 2.1}, "reverse at 125 °C": {"log10_per_second": {"HSE06": 6.4, "HISS": 5.4, "r²SCAN": 6.3}, "spread_in_decades": 1.0, "rate_over_that_with_D_for_every_moving_H": 2.2}, "reverse at 400 °C": {"log10_per_second": {"HSE06": 9.3, "HISS": 8.7, "r²SCAN": 9.2}, "spread_in_decades": 0.6, "rate_over_that_with_D_for_every_moving_H": 2.0}}, "electrons_in_HSE06": {"gap of amorphous InGa₃Zn₂O₈, eV": 2.86, "start": {"iao_charges": {"H271": -0.24, "H272": 0.38, "Al183": 1.24, "Al178": 1.29, "Ga25": 1.1, "O199": -0.79}}, "top": {"iao_charges": {"H271": -0.19, "H272": 0.28, "Al183": 1.32, "Al178": 1.29, "Ga25": 1.14, "O199": -0.85}}, "end": {"iao_charges": {"H271": 0.01, "H272": 0.11, "Al183": 1.38, "Al178": 1.29, "Ga25": 1.13, "O199": -0.89}}}, "ends_in_HSE06": {"start": [{"atom": "H271", "bonds_angstrom": {"Al183": 1.642}}, {"atom": "H272", "bonds_angstrom": {"O199": 0.986}}, {"atom": "Al183", "bonds_angstrom": {"H271": 1.642, "O205": 1.719, "O220": 1.744, "O199": 1.78}, "bond_angles_degrees": [104.6, 105.1, 106.5, 109.8, 113.4, 116.9]}, {"atom": "Al178", "bonds_angstrom": {"O264": 1.725, "O262": 1.777, "O259": 1.797, "O101": 1.816}, "bond_angles_degrees": [97.6, 103.7, 106.1, 111.3, 116.7, 122.1]}, {"atom": "Ga25", "bonds_angstrom": {"O117": 1.91, "O225": 1.93, "O229": 1.94, "O106": 1.965}, "bond_angles_degrees": [85.2, 91.3, 111.9, 115.8, 118.6, 122.3]}, {"atom": "O199", "bonds_angstrom": {"H272": 0.986, "Al183": 1.78, "Al145": 2.06}, "bond_angles_degrees": [106.5, 107.0, 141.0]}], "end": [{"atom": "H271", "bonds_angstrom": {"H272": 0.761}}, {"atom": "H272", "bonds_angstrom": {"H271": 0.761}}, {"atom": "Al183", "bonds_angstrom": {"O199": 1.698, "O205": 1.712, "O220": 1.718}, "bond_angles_degrees": [113.0, 116.1, 130.4]}, {"atom": "Al178", "bonds_angstrom": {"O264": 1.731, "O262": 1.748, "O259": 1.798, "O101": 1.816}, "bond_angles_degrees": [98.3, 102.6, 108.3, 110.8, 115.0, 122.3]}, {"atom": "Ga25", "bonds_angstrom": {"O117": 1.857, "O229": 1.891, "O225": 1.915, "O106": 1.929}, "bond_angles_degrees": [90.4, 97.2, 113.3, 115.0, 117.3, 120.9]}, {"atom": "O199", "bonds_angstrom": {"Al183": 1.698, "Al145": 1.879, "Al150": 2.046}, "bond_angles_degrees": [94.7, 123.7, 128.7]}]}, "near_atoms_in_HSE06_angstrom": {"start": {"H272": [-0.7, 0.05, 0.29], "H271": [1.41, 0.27, -1.16], "O199": [-0.28, 0.68, 0.92], "Al183": [1.26, 1.18, 0.2], "O262": [-1.27, -1.29, -0.42], "Al178": [-1.77, -0.74, -2.04], "O101": [-1.7, 1.07, -2.0], "Al150": [-0.52, -1.41, 2.62], "Al157": [-0.28, -2.87, -0.4], "O270": [-0.1, -2.63, 1.37], "O220": [2.51, 0.75, 1.34], "O205": [1.26, 2.8, -0.37], "Al145": [-1.79, 1.4, 2.13], "O137": [-2.61, 1.79, 0.58], "Al147": [-2.65, -1.85, 0.6], "O115": [1.38, -2.88, -1.0], "O234": [1.15, -1.04, 3.08], "O264": [-0.74, -1.16, -3.36], "O219": [-1.07, 0.24, 3.33], "O225": [2.7, -1.04, -2.67], "Al146": [3.05, -2.12, -1.21], "Ga11": [-0.71, 1.56, -3.56], "Ga25": [2.61, 0.89, -2.6], "O106": [1.12, 1.9, -3.4], "O71": [-0.89, 2.69, 3.03], "O260": [-1.17, -3.47, -1.96], "O229": [3.64, 1.82, -1.25], "O259": [-3.33, -1.63, -2.12], "Ga14": [-0.33, -2.91, -3.64], "Al168": [-4.81, -0.62, -1.88], "O134": [2.62, 3.97, -2.56], "O117": [3.41, 1.03, -4.33]}, "top, those over 0.1 Å from the start": {"H272": [0.0, 0.0, 0.0], "H271": [0.76, 0.04, -0.67], "O199": [-0.35, 0.48, 1.2], "Al183": [1.11, 1.23, 0.56], "Al150": [-0.5, -1.27, 2.53], "O205": [1.19, 2.72, -0.27], "O219": [-1.2, 0.23, 3.48], "O225": [2.64, -0.98, -2.61], "Ga25": [2.7, 0.93, -2.71], "O117": [3.46, 1.01, -4.42]}, "end, those over 0.1 Å from the start": {"H272": [0.5, -0.17, -0.63], "H271": [1.17, 0.04, -0.93], "O199": [-0.39, 0.46, 1.32], "Al183": [1.0, 1.25, 0.74], "Al150": [-0.5, -1.21, 2.5], "O205": [1.14, 2.66, -0.23], "O234": [1.16, -0.92, 3.1], "O219": [-1.26, 0.23, 3.56], "O225": [2.66, -0.97, -2.6], "Ga25": [2.74, 0.94, -2.75], "O117": [3.48, 1.0, -4.45]}}, "other_routes_in_r²SCAN": ["Its top lies 0.14 eV over the given one's.", "Its top lies 0.18 eV over the given one's."], "in_a_second_code_eV": {"about": "r²SCAN single points on the same structures, over the start and uncorrected.", "VASP 6.6.1": {"top": 1.58, "end": 1.01}, "our DFT code": {"top": 1.58, "end": 0.99}}, "run_times": ["r²SCAN relaxation in our DFT code (270 atoms): 85 s on 16 vCPUs (AMD EPYC).", "r²SCAN single point with a search for lower states in our DFT code, 4 runs (270 to 271 atoms): 137 to 202 s each on 16 vCPUs (AMD EPYC).", "searches for saddles and their ends with a learned potential, and not DFT (271 atoms): 33 s on one shared H100.", "r²SCAN single point in our DFT code, 4 runs (271 atoms): 68 to 74 s each on 16 vCPUs (AMD EPYC, Intel Xeon).", "r²SCAN relaxation of a reaction's end in our DFT code, 6 runs (271 atoms): 148 to 213 s each on 16 vCPUs (AMD EPYC, Intel Xeon).", "r²SCAN elastic band in our DFT code, 3 runs (271 atoms): 1,048 to 1,366 s each on 16 vCPUs (Intel Xeon).", "HSE06 relaxation in our DFT code (270 atoms): 25 s on one H200.", "HSE06 single point with a search for lower states in our DFT code (270 atoms): 588 s on 32 vCPUs (AMD EPYC).", "HSE06 relaxation of a reaction's end in our DFT code, 2 runs (271 atoms): 19 to 20 s each on one H200.", "HSE06 elastic band in our DFT code (271 atoms): 96 s on one H200.", "HSE06 single point with a search for lower states in our DFT code, 3 runs (271 atoms): 35 to 46 s each on one H200.", "HISS single point with a search for lower states in our DFT code, 3 runs (271 atoms): 60 to 71 s each on one H200.", "HISS single point with a search for lower states in our DFT code (270 atoms): 559 s on 32 vCPUs (AMD EPYC).", "r²SCAN displacements of hydrogen in our DFT code, 3 runs (271 atoms): 450 to 509 s each on 16 vCPUs (AMD EPYC, Intel Xeon)."]}